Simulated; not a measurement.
{"formula": "Mn2Rh2O7", "space_group": "Fd-3m", "property": "lattice thermal conductivity", "of": {"temperature_K": 300}, "method": {"name": "harmonic phonons by finite displacements in r²SCAN+U", "program": "Our DFT code for the forces and phonopy 4.13 for the interpolation, with our own scripts for the force constants and sums", "known_error": "In our tests of r²SCAN, 11 of 136 crystals with a measured structure had an imaginary mode, and in 7 crystals whose lowest mode was at 20i to 73i cm⁻¹, VASP's lay within 9 cm⁻¹ of it."}, "notes": ["The electrons are smeared by 0.15 eV, which weakens any anomaly that comes from the Fermi surface.", "r²SCAN can invent an imaginary mode in a magnetic metal: in our test it gave a stable ferromagnet (hcp Co) a large one, in two programs.", "The k-points can move a metal's low modes far: in our tests a denser mesh raised one by half in one metal, and made a large imaginary one real in another.", "The remaining notes are on the crystal's structure and ground state.", "r²SCAN+U can choose the wrong magnetic order, or give one to a crystal that really has none."], "caution": "Some of these results are doubtful; see the notes after them.", "structure": {"origin_choice": 2, "cell": {"a": 9.756}, "sites": [["Mn", "16c", 0, 0, 0], ["Rh", "16d", 0.5, 0.5, 0.5], ["O", "8a", 0.125, 0.125, 0.125], ["O", "48f", 0.4092, 0.125, 0.125]], "relaxed_in": "r²SCAN+U (U = 1.7 eV on Mn)", "starting_structure": "a calculated one from the Alexandria database"}, "values": {"conductivity_W_per_m_K": null}, "ground_state": {"method": "r²SCAN+U", "program": "our DFT code", "energy_above_hull_meV_per_atom": 152, "magnetic_order": "ferrimagnetic"}, "notes_on_the_results": {"notes": ["No conductivity was calculated, since the Boltzmann equation needs every phonon to be real.", "The imaginary modes weren't calculated again with more k-points, although too few can make one where the bands are steep.", "There are imaginary modes at 1 of the 3 wavevectors that were calculated. The lowest calculated mode is 70i cm⁻¹ at X. It has 66% of its kinetic energy on O and 29% on Rh. O moves furthest. So the crystal, as calculated, would distort at 0 K, unless zero-point motion prevents it. Heat can make such a structure stable, which harmonic phonons can't show.", "The remaining notes are on the crystal's structure and ground state.", "The crystal comes out as a metal with its U, which suits insulators: a U favours moments, and an order of charges or orbitals that would open a gap can be missed.", "The ground state leaves out spin–orbit coupling, which is strong on Rh, and can change or remove the moments, and with them the order and any gap."]}, "run_times": {"this_property": ["Our DFT code, r²SCAN+U single point (22 atoms, 6×6×6 k-mesh, spin-polarised): 24 s on 4 vCPUs (AMD EPYC).", "Our DFT code, r²SCAN+U single point, 19 runs (spin-polarised): from 50 s (22 atoms, 6×6×6 k-mesh) to 2.8 min (44 atoms, 108 k-points) on 16 vCPUs (AMD EPYC), summing to 32 min.", "phonopy, phonon spectrum and thermal properties from given force constants (22 atoms): 2 s on 4 vCPUs (AMD EPYC).", "phonopy, phonon density of states from given force constants (22 atoms): 3 s on 4 vCPUs (AMD EPYC).", "Together these used 8.6 vCPU-hours."]}}